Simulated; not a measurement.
{"formula": "CsZnVCl6", "space_group": "C2", "property": "orbital make-up of the electronic states", "method": {"name": "r²SCAN+U+rVV10 (U = 1 eV on V), with Löwdin's projections of the states", "program": "our DFT code", "known_error": "In our tests on eleven compounds of Cr to Ni, VASP's U, which acts on other orbitals than our DFT code's, gave the d states 1 to 9 points more of the valence edge, in one made the lowest empty state another band's, and moved the d states' centre up by up to 0.4 eV and the anion's p down by up to 0.6 in the five where those were compared, while another choice of orbitals often changes a share by 10 to 60% of itself."}, "notes": ["Our DFT code projects the states on free atoms' orbitals, made orthogonal by Löwdin's method, and our own script averages over energy, so counts and shares are approximate.", "A shell's centre is the mean energy of the middle 80% of its filled states, over all its element's atoms, and its marks are the means around their 10% and 90% points. Its count includes its share of the bonds, so a formally empty shell has one too.", "In our tests against measurement (in arXiv:1505.05245 and arXiv:2007.11150), r²SCAN put the d states of Zn and Cd 1.6 to 3.2 eV too high.", "Energies are from the valence-band top, and states are counted down to −17 eV. A shell may have gaps between its marks, so its centre is a mean and needn't be a level. Weight in a distant band can pull a mark far out, and the centre too.", "The U lowers the filled states of the shell that it acts on and raises the empty ones, so these figures depend on its size.", "The shares of the highest filled and the lowest empty state are means over any states that are degenerate with them. Those within 0.3 eV can differ, since a flatter band nearby can outweigh that state.", "The rest of the states lies in shells that aren't named, such as most elements' outer s, or in no orbital, as between the atoms. Most metals' empty p shells aren't projected on, so their neighbours' counts and shares take in part of that weight.", "The empty d shell of Cs isn't projected on, so the other atoms' shares take in part of that weight.", "These states are calculated without spin–orbit coupling, which would split Cs 5p.", "The remaining notes are on the crystal's structure and ground state.", "In our tests on five chlorides and bromides, the gap in r²SCAN with a U was up to 1.5 eV too narrow.", "r²SCAN+U+rVV10 can choose the wrong magnetic order, or give one to a crystal that really has none.", "With a U, an order of the d orbitals can distort a crystal far more than it really does."], "caution": "The crystal's structure or ground state is in some doubt; see the notes after the results.", "structure": {"cell": {"a": 6.295, "b": 10.832, "c": 7.776, "beta": 90.59}, "sites": [["Cs", "2a", 0, 0, 0], ["Zn", "2b", 0, 0.3309, 0.5], ["V", "2b", 0, 0.6671, 0.5], ["Cl", "4c", 0.1252, 0.5015, 0.6798], ["Cl", "4c", 0.1786, 0.8114, 0.6786], ["Cl", "4c", 0.1883, 0.1801, 0.6759]], "relaxed_in": "r²SCAN+U+rVV10 (U = 1 eV on V)", "starting_structure": "a calculated one from the Alexandria database"}, "values": {"filled_shells": {"Cs 5p": {"electrons_per_atom": 6.0, "centre_eV": -6.85, "lower_mark_eV": -6.9, "upper_mark_eV": -6.4}, "Zn 3d": {"electrons_per_atom": 10.0, "centre_eV": -5.51, "lower_mark_eV": -5.7, "upper_mark_eV": -4.4}, "V 3d": {"electrons_per_atom": 3.4, "centre_eV": -1.75, "lower_mark_eV": -4.9, "upper_mark_eV": 0.0}, "Cl 3p": {"electrons_per_atom": 5.6, "centre_eV": -2.3, "lower_mark_eV": -4.1, "upper_mark_eV": -1.0}}, "shares_within_0.3_eV_of_the_valence_band_top_percent": {"V 3d": 66, "Cl 3p": 32, "the rest": 2}, "shares_within_0.3_eV_of_the_conduction_band_bottom_percent": {"V 3d": 85, "Cl 3p": 13, "the rest": 2}, "shares_of_the_highest_filled_state_percent": {"V 3d": 63, "Cl 3p": 35, "the rest": 1}, "shares_of_the_lowest_empty_state_percent": {"V 3d": 85, "Cl 3p": 11, "the rest": 3}}, "ground_state": {"method": "r²SCAN+U+rVV10", "program": "our DFT code", "energy_above_hull_meV_per_atom": 46, "magnetic_order": "antiferromagnetic"}, "notes_on_the_results": {"notes": ["The highest energy at which Cs 5p holds most of the states is −6.78 eV, and the next band begins 1.05 eV above that.", "The remaining notes are on the crystal's structure and ground state.", "The crystal's relaxation began in space group P312 with 9 atoms in the primitive cell, and didn't keep that symmetry.", "The electrons with a U may settle in several states, and this is the lowest that a search found in this cell."]}, "run_times": {"this_property": ["Our DFT code, r²SCAN+U+rVV10 single point with density of states (18 atoms, 45 k-points, 490-point k-mesh for the density of states, spin-polarised): 3.9 min on 16 vCPUs (AMD EPYC)."]}}